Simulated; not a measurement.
{"formula": "K2NiTiSe4", "space_group": "C2/c", "property": "electric field gradients and quadrupole couplings", "method": {"name": "r²SCAN+rVV10", "program": "our DFT code", "known_error": "In our tests on 74 crystals, none a known magnet or with a U, 83 quadrupole couplings lay typically 10% from the measured ones, but small ones can be far off, and in four salts with nearly degenerate d orbitals Fe's Mössbauer splittings were mostly 1.6 to 3 times too large."}, "notes": ["The gradients are for atoms at rest. Vzz is the tensor's principal value of largest size. A coupling is the size of eQVzz/h, for the isotope's tabulated quadrupole moment Q (Stone, IAEA, INDC(NDS)-0833, 2021). A site's number counts its element's sites in the structure's order.", "The gradient at Ni is less sure than the known error says. In our repeats of gradients over 0.3 × 10²¹ V/m² that passed our other checks, our DFT code's and VASP's sizes differed by over a quarter at 17 of 48 sites of Ni and 12 of 44 of Ir, against 4% of all others.", "The gradients are those of the magnetic state, whose order, uneven filling of the orbitals or slight distortion can give a site a gradient or an asymmetry that the structure's symmetry forbids. Where it makes a site's atoms differ, the largest is given. An NQR line leaves out the hyperfine field of that order, which would split it.", "The remaining notes are on the crystal's structure and ground state.", "r²SCAN's large moments can open a gap in a chalcogenide or pnictide of Fe, Co or Ni that is really a metal, as FeSe is, though a real gap may also be over twice as wide.", "r²SCAN+rVV10 can choose the wrong magnetic order, or give one to a crystal that really has none."], "caution": "Some of these results are doubtful; see the notes after them.", "structure": {"cell": {"a": 5.774, "b": 23.726, "c": 7.18, "beta": 113.2}, "sites": [["K", "4e", 0, 0.0535, 0.25], ["K", "4e", 0, 0.6945, 0.25], ["Ni", "4e", 0, 0.3694, 0.25], ["Ti", "4e", 0, 0.8753, 0.25], ["Se", "8f", 0.1389, 0.1813, 0.5409], ["Se", "8f", 0.1439, 0.43, 0.0508]], "relaxed_in": "r²SCAN+rVV10", "starting_structure": "a calculated one from the Alexandria database"}, "values": {"sites": {"K1": {"Vzz_1e21_V_per_m2": 0.88, "asymmetry": 0.21, "isotope": "39K", "quadrupole_coupling_size_MHz": 1.29, "highest_NQR_line_MHz": 0.648}, "K2": {"Vzz_1e21_V_per_m2": 0.59, "asymmetry": 0.22, "isotope": "39K", "quadrupole_coupling_size_MHz": 0.854, "highest_NQR_line_MHz": 0.431}, "Ni": {"Vzz_1e21_V_per_m2": 7.72, "asymmetry": 0.09, "isotope": "61Ni", "quadrupole_coupling_size_MHz": 30.3, "highest_NQR_line_MHz": 15.1}, "Ti": {"Vzz_1e21_V_per_m2": -1.83, "asymmetry": 0.72, "Vzz_axis": "at 38° to its shortest bond (to Se)", "isotope": "49Ti", "quadrupole_coupling_size_MHz": 10.9, "highest_NQR_line_MHz": 2.21}, "Se1": {"Vzz_1e21_V_per_m2": 10.1, "asymmetry": 0.92}, "Se2": {"Vzz_1e21_V_per_m2": 14.5, "asymmetry": 0.3}}}, "ground_state": {"method": "r²SCAN+rVV10", "program": "our DFT code", "energy_above_hull_meV_per_atom": 38, "magnetic_order": "antiferromagnetic"}, "notes_on_the_results": {"notes": ["Where the asymmetry is near 1, Vzz's sign and axis say little.", "The remaining notes are on the crystal's structure and ground state.", "The crystal's relaxation began in space group Fddd with 16 atoms in the primitive cell, and didn't keep that symmetry."]}, "run_times": {"this_property": ["Our DFT code, r²SCAN+rVV10 single point with electric field gradients (32 atoms, 56 k-points, spin-polarised): 4.0 min on 16 vCPUs (Intel Xeon)."]}}